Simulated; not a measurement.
{"material": "amorphous Hf₈₇Si₁₃ oxynitride with 31% N", "nominal_atomic_percent": {"Hf": 31.85, "N": 19.65, "O": 43.74, "Si": 4.76}, "how_its_cells_were_made": "The learned potential PET-MAD-S 1.6 cooled 6 melts of about 102 atoms (starting temperature 4100 to 4400 K) at 90 to 98 K/ps, with its pressure corrected to DFT's, to 45% of their starting temperature, and then to 300 K in a few ps. VASP, in r²SCAN+rVV10 without spin, then relaxed each glass's atoms and volume at 0 K. Springs kept the hot anions from pairing. So fast a quench leaves more disorder than a real glass has, and the composition may really crystallise or unmix.", "cell": "Number 4 of 6. One cell's values scatter about the glass's.", "atoms_in_the_cell": {"Hf": 33, "N": 20, "O": 44, "Si": 4}, "structure": {"method": "A learned potential's quench, last relaxed in r²SCAN+rVV10 by our DFT code.", "cubic_cell_side_angstrom": 10.79, "positions_angstrom": {"Hf": [[2.41, 4.28, 8.89], [1.82, 1.5, 6.22], [5.56, 0.49, 6.15], [8.6, 7.36, 4.56], [5.38, 2.52, 8.44], [5.53, 7.57, 5.34], [4.7, 3.39, 0.73], [1.4, 2.54, 0.94], [7.64, 3.64, 10.47], [5.83, 9.84, 9.74], [3.34, 8.92, 7.38], [8.05, 0.45, 8.3], [10.18, 5.64, 10.6], [3.22, 9.75, 4.2], [10.41, 2.56, 8.53], [7.34, 7.03, 10.56], [0.27, 4.95, 6.44], [0.68, 8.06, 5.52], [9.27, 0.23, 0.94], [3.49, 6.18, 0.65], [3.1, 9.74, 0.6], [0.58, 8.64, 2.13], [2.85, 0.88, 9.03], [7.6, 4.13, 7.12], [8.59, 7.69, 7.77], [5.15, 5.88, 8.51], [8.97, 10.73, 4.46], [0.02, 10.02, 9.18], [4.74, 4.21, 5.63], [6.38, 9.47, 2.46], [6.95, 5.14, 2.58], [6.79, 2.07, 3.24], [0.09, 5.38, 3.0]], "N": [[2.88, 4.25, 0.21], [8.13, 5.39, 0.7], [3.7, 1.28, 7.16], [5.05, 1.0, 3.94], [3.11, 6.3, 9.27], [3.68, 9.79, 9.27], [2.17, 8.03, 4.0], [9.74, 0.97, 9.6], [8.55, 2.09, 4.18], [7.61, 2.62, 8.52], [9.48, 3.57, 6.59], [4.64, 9.49, 5.86], [5.73, 4.07, 9.86], [4.14, 4.22, 7.68], [6.75, 3.03, 1.45], [9.82, 6.7, 6.3], [0.63, 5.57, 8.67], [5.97, 0.39, 8.25], [9.29, 9.54, 8.03], [1.34, 3.28, 7.19]], "O": [[7.6, 0.27, 6.15], [2.19, 10.03, 2.37], [7.34, 7.84, 6.18], [7.32, 8.28, 1.26], [10.49, 1.67, 1.4], [1.96, 9.73, 6.0], [10.57, 1.29, 5.54], [1.33, 5.81, 4.87], [5.05, 10.02, 0.93], [4.66, 7.4, 7.25], [3.24, 2.24, 2.1], [10.03, 10.09, 2.75], [4.03, 6.07, 4.78], [5.05, 5.25, 1.7], [1.34, 2.63, 9.7], [0.04, 6.78, 1.33], [7.54, 10.71, 10.39], [8.88, 5.52, 3.46], [6.15, 3.9, 3.99], [7.67, 9.16, 4.0], [9.91, 9.24, 5.37], [2.4, 0.91, 4.3], [1.3, 8.42, 9.0], [2.41, 7.92, 0.87], [1.98, 7.25, 6.98], [9.24, 7.17, 9.7], [3.33, 3.17, 4.63], [4.23, 1.91, 10.07], [0.28, 4.24, 1.37], [6.87, 8.33, 8.94], [4.84, 8.64, 3.46], [7.6, 0.34, 2.35], [10.5, 9.49, 0.37], [10.48, 7.49, 3.65], [1.91, 0.47, 0.04], [2.36, 5.73, 2.57], [1.1, 0.59, 7.96], [9.65, 3.83, 9.83], [0.03, 3.78, 4.42], [6.15, 5.49, 6.33], [7.44, 5.66, 8.52], [6.7, 6.74, 3.82], [6.05, 2.77, 6.39], [5.31, 6.84, 10.43]], "Si": [[3.58, 1.88, 3.67], [9.79, 2.69, 5.09], [1.68, 6.91, 8.59], [2.63, 6.41, 4.01]]}}, "density": {"method": "The volume that VASP's r²SCAN+rVV10 gave after the learned potential's quench.", "known_error": "It was 4% from the measured density (root mean square) in 45 oxide glasses and dense films.", "g_per_cm3": 9.24}, "thermal_conductivity": {"method": "Calculated by the harmonic theory of Allen and Feldman, in r²SCAN+rVV10 without spin, by our plane-wave PAW DFT code. That relaxed the cell's atoms again at its volume, to 0.003 eV/Å, and found its force constants by perturbation theory, at 500 eV and Γ. They were interpolated to 4×4×4 wavevectors, with the long-ranged forces of the Born charges. A mode's diffusivity sums its couplings to the others by the heat flux, and we gave that sum's delta function a Gaussian's standard deviation of 1.1 meV, which is four spacings of the lower half of the modes. The modes have Bose–Einstein statistics, and the structure is frozen at every temperature. Anharmonicity, the long free paths of sound waves, any electrons' heat and a film's interfaces are left out.", "known_error": "It usually reads low, and it failed its check on films. For about 55 bulk oxide glasses at room temperature, it gave a median 0.8 of the measured value, and 0.65 to 1.1 for eight in ten. About a quarter of those were measured as diffusivities, which we multiplied by our own heat capacities. For 19 oxide and nitride films the median was 0.8 too, but that range was 0.5 to 1.6, and it predicted the changes between one laboratory's films no better than assuming none. In–Zn and In–Ga–Zn oxides read 0.45 to 0.75, and no oxide of Hf or Zr could be checked. Other temperatures are nearly unchecked, and the cold values can be much lower still, as Si₃N₄'s was at 100 K.", "at_300_k_w_per_m_k": 0.786, "along_x_y_and_z_at_300_k_w_per_m_k": [0.808, 0.76, 0.791], "by_temperature_w_per_m_k": {"100 K": 0.389, "150 K": 0.53, "200 K": 0.641, "250 K": 0.725, "300 K": 0.786, "400 K": 0.865, "500 K": 0.91, "600 K": 0.937}}, "dielectric_response": {"method": "Perturbation theory in r²SCAN+rVV10 by our DFT code, on a shifted 2×2×2 mesh, with the ions' part from the harmonic modes at Γ. One soft mode can dominate that part in a cell.", "known_error": "These weren't themselves checked against measurements. In 356 oxide cells both constants were a median 2% above those of a method in VASP, whose static constant erred by about 25% against measured oxides. That one was 1.6 to 1.8 times too high for five of nine films with much La or Zr, and only 0.4 to 0.6 of the four highest measured constants, those of Nb₂O₅, SrTa₂O₆, LaLuO₃ and a bismuth borate.", "electronic_dielectric_constant": 5.19, "static_dielectric_constant": 23.2, "mean_born_charges_e": {"Hf": 4.89, "N": -3.11, "O": -2.57, "Si": 3.48}}, "run_times": ["r²SCAN+rVV10 relaxation, perturbation theory with a field and Allen–Feldman sums in our DFT code (101 atoms): 805 s on 16 vCPUs (AMD EPYC)."]}